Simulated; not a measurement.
{"formula": "MnSnGeO5", "space_group": "C2/c", "property": "relaxed structure and formation energy", "method": {"name": "r²SCAN+U (U = 1.7 eV on Mn)", "program": "dft", "known_error": "On oxides and halides with a U in our tests, it missed measured formation enthalpies by 0.03 eV per atom and volumes by 1% on average. Its competing phases and elements may have used one too. Put on one zero, their energies agreed within 0.13 meV per atom in nine of ten, but about one magnetic run in fifty ended in another state."}, "notes": ["A learned potential took the relaxation's first steps, and DFT finished it. No distortion of lower symmetry was looked for, except any that an order of spins or orbitals brings, so the crystal may be unstable against one.", "The values with spin–orbit coupling rest on a further run, with no atom moved and the spins started along c. All the others leave it out.", "The hull is built from a list of measured and predicted phases of these elements, in the same method. Most of those were relaxed by a learned potential and then loosely by DFT, which in a few left the potential's cell as it was.", "The energies of the metals with a U, and of O₂, F₂ and Cl₂, each have a shift that is fitted to measured formation enthalpies.", "A label such as O1 counts that element's sites, in the structure's order.", "Our list of phases has no other structure of this formula, so none was compared.", "In our tests on oxides of divalent Mn or Ni, the gap in r²SCAN with a U was mostly too narrow, by up to 1.8 eV.", "r²SCAN+U can choose the wrong magnetic order, or give one to a crystal that really has none."], "values": {"formation_energy_eV_per_atom": -1.942, "energy_above_hull_meV_per_atom": 44, "band_gap_eV": 2.28, "gap_is_direct": false, "least_direct_gap_eV": 2.33, "density_g_per_cm3": 5.51, "volume_Å3_per_atom": 12.28, "magnetic_order": "antiferromagnetic", "kind_of_order_is_decided_in_this_method": true, "net_moment_μB_per_formula_unit": 0.0, "formation_energy_with_spin_orbit_eV_per_atom": -1.938, "band_gap_with_spin_orbit_eV": 2.28, "dimensions_of_bonding": 3, "is_polar": false, "nearest_neighbours_Å": {"Ge–O": 1.75, "Sn–O": 2.01, "Mn–O": 2.06}, "neighbours": {"Mn": "7 O (1 at 2.06, 4 at 2.32 and 2 at 2.79 Å) [2 more O at 3.23 Å]", "Sn": "6 O (2 at 2.01, 2 at 2.06 and 2 at 2.08 Å) [SnO₆ octahedron, angles 82 to 98°]", "Ge": "4 O at 1.75 Å [GeO₄ tetrahedron, angles 99 to 115°]", "O1": "2 Sn at 2.01 Å and 1 Mn at 2.06 Å", "O2": "1 Ge at 1.75 Å, 1 Sn at 2.08 Å and 2 Mn at 2.32 and 2.79 Å", "O3": "1 Ge at 1.75 Å, 1 Sn at 2.06 Å (Ge–O–Sn 130°) and 1 Mn at 2.32 Å"}, "shortest_distances_of_other_pairs_Å": {"Mn–Ge": 3.04, "Sn–Ge": 3.38, "Mn–Sn": 3.43, "Sn–Sn": 3.65}, "lowest_mixture_of_other_formulas": [{"formula": "MnGeO3", "space_group": "R-3", "share_of_atoms": 0.625, "formation_energy_eV_per_atom": -1.996, "structure_is_from": "the Materials Project"}, {"formula": "SnO2", "space_group": "P4_2/mnm", "share_of_atoms": 0.375, "formation_energy_eV_per_atom": -1.968, "structure_is_from": "the Materials Project"}], "energy_above_that_mixture_meV_per_atom": 44}, "structure": {"cell": {"a": 6.681, "b": 8.808, "c": 7.299, "beta": 113.77}, "sites": [["Mn", "4e", 0, 0.3312, 0.25], ["Sn", "4a", 0, 0, 0], ["Ge", "4e", 0, 0.6767, 0.25], ["O", "4e", 0, 0.0967, 0.25], ["O", "8f", 0.126, 0.2077, 0.6322], ["O", "8f", 0.1737, 0.4527, 0.9232]], "relaxed_in": "r²SCAN+U (U = 1.7 eV on Mn)", "before_relaxation": {"source": "a calculated one from the Alexandria database", "space_group": "C2/c", "cell": {"a": 6.818, "b": 8.903, "c": 7.406, "beta": 114.13}, "sites": [["Mn", "4e", 0, 0.3307, 0.25], ["Sn", "4a", 0, 0, 0], ["Ge", "4e", 0, 0.6755, 0.25], ["O", "4e", 0, 0.0967, 0.25], ["O", "8f", 0.1224, 0.2102, 0.6291], ["O", "8f", 0.1737, 0.4559, 0.9204]]}}, "notes_on_the_results": {"notes": ["Through its 7 O, Mn shares edges with 2 Mn, 4 Sn and 1 Ge, and corners with 4 Ge. Through its 6 O, Sn shares edges with 4 Mn, and corners with 2 Sn (Sn–O–Sn 130°) and 4 Ge. Through its 4 O, Ge shares an edge with 1 Mn, and corners with 4 Mn and 4 Sn.", "The formation energy is relative to Mn's fitted energy, grey Sn, diamond Ge and O₂'s fitted energy.", "The relaxed crystal is itself among the listed phases, one from Alexandria.", "Occupations of the d shells' natural orbitals, out of 1 for each spin, with U = 1.7 eV on Mn: Mn, majority 1.00 × 3, 0.99, 0.98 and minority 0.08, 0.05, 0.03, 0.02 × 2.", "The band gap is indirect, from the zone-boundary point k = (0, 0, 0.5) to Γ. The least direct gap lies at Γ. Here k is in the reciprocal axes of the conventional cell."]}, "run_times": {"relaxation_and_ground_state": ["The learned potential PET-OMat, first guess at the structure, which DFT may not use (16 atoms): 11 s on 4 vCPUs (AMD EPYC).", "r²SCAN+U single point, 5 runs (16 atoms, spin-polarised): from 13 s to 22 s (both of those: 48 k-points, light settings) on 4 vCPUs (AMD EPYC), summing to 87 s.", "r²SCAN+U single point, 10 runs (spin-polarised): from 7 s (32 atoms, 24 k-points, light settings) to 28 s (16 atoms, 245 k-points) on 16 vCPUs, summing to 2.2 min.", "r²SCAN+U relaxation (16 atoms, 48 k-points, spin-polarised, 7 steps): 15 s on 16 vCPUs (AMD EPYC).", "r²SCAN+U single point with band energies, 3 runs (16 atoms, 245 k-points, spin-polarised): from 26 s (bands at 20 k-points) to 43 s (bands at 108 k-points) on 16 vCPUs (AMD EPYC), summing to 98 s.", "r²SCAN+U single point with band energies (16 atoms, 36 k-points, bands at 12 k-points, spin-polarised): 30 s on 4 vCPUs (AMD EPYC).", "r²SCAN+U+SOC single point with band energies (16 atoms, 36 k-points, bands at 12 k-points): 68 s on 16 vCPUs (AMD EPYC).", "Together these used 92 vCPU-minutes."]}}